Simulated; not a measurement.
{"formula": "SrCoSn2", "space_group": "Cmcm", "property": "magnetic ground state among collinear orders", "method": {"name": "r²SCAN", "program": "dft", "known_error": "On metals of V to Ni other than oxides and halides in our tests, it told rightly whether a magnet has a net moment or is an antiferromagnet in 82 of 96, made strong magnets' net moments 14% too large on average, and gave moments to 13 of 22 that have no magnetic order. Its competing phases and elements may have used any of our builds. Put on one zero, their energies agreed within 0.13 meV per atom in nine of ten, but about one magnetic run in fifty ended in another state."}, "notes": ["The moments are spins alone, and a site's is that within a sphere whose radius is about 0.4 of its atom's shortest bond.", "The values with spin–orbit coupling rest on a further run, with no atom moved and the spins started along c. All the others leave it out.", "r²SCAN puts the magnetic metals Cr, Fe and Co too low in energy beside many of their compounds, so one that has been made can seem unstable, most of all where that element is among its competing phases.", "Plain r²SCAN's moments in the antiferromagnetic metals that we tested were about right where the measured ones are large, but 1 to 2 μB too high where those are about 2 μB or less. Plain r²SCAN also gives moments, small or large, to many metals that have no magnetic order."], "caution": "Some of these results are doubtful; see the notes after them.", "values": {"magnetic_order": "antiferromagnetic", "kind_of_order_is_decided_in_this_method": true, "net_moment_μB_per_formula_unit": 0.0, "site_moments_μB": {"Co": [1.53, -1.53]}, "with_spin_orbit": {"sizes_of_spin_moments_μB": {"Co": 1.53}}, "without_it_on_the_same_k_points": {"sizes_of_spin_moments_μB": {"Co": 1.53}}, "list_of_orders": [{"order": "the ground state's order (spins opposed in half of the Co–Co pairs at 4.20 Å, all at 4.54 Å, all at 4.65 Å and half at 7.23 Å)", "energy_meV_per_magnetic_atom": -80}, {"order": "spins opposed in half of the Co–Co pairs at 4.20 Å, none at 4.54 Å, all at 4.65 Å and none at 7.23 Å", "energy_meV_per_magnetic_atom": -70}, {"order": "spins opposed in half of the Co–Co pairs at 4.20 Å, all at 4.54 Å, none at 4.65 Å and half at 7.23 Å", "energy_meV_per_magnetic_atom": -54}, {"order": "spins opposed in all of the Co–Co pairs at 4.20 Å, none at 4.54 Å, none at 4.65 Å and all at 7.23 Å", "energy_meV_per_magnetic_atom": -44}, {"order": "parallel spins", "energy_meV_per_magnetic_atom": 0}]}, "structure": {"cell": {"a": 4.65, "b": 19.057, "c": 4.545}, "sites": [["Sr", "4c", 0, 0.1093, 0.25], ["Co", "4c", 0, 0.3198, 0.25], ["Sn", "4c", 0, 0.4547, 0.25], ["Sn", "4c", 0, 0.7503, 0.25]], "relaxed_in": "r²SCAN", "starting_structure": "a calculated one from the Alexandria database"}, "ground_state": {"method": "r²SCAN", "program": "dft", "energy_above_hull_meV_per_atom": 120}, "notes_on_the_results": {"notes": ["By their coarse meshes of k-points, the list's energies can be several meV off.", "Spins are opposed in half of the Co–Co pairs at 4.20 Å and in all at 4.54 Å. The spins form alternating (111) layers, 3.2 Å apart. Only some starts reach its moments, and DFT often gives such a metal moments that the real one lacks, so this one's may not be real.", "This is the lowest state found from 18 collinear starts. The list's distances and energies, per Co, are from rougher runs with fewer k-points, on one structure close to the final one. With the two compared states relaxed and with the full k-points, this state lies 55 meV per Co below parallel spins. The list leaves out further states, from +8.7 up.", "Parallel spins gain 62 meV per Co over the state without moments, to which they first led, when they are relaxed from the opposed order's symmetrised structure and larger moments. That shifts atoms by up to 0.18 Å, and the gain includes any tilts or other moves that come with it. The comparison of the orders is with that state."]}}